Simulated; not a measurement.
{"formula": "KCuAlF6", "space_group": "Pnma", "property": "orbital make-up of the electronic states", "method": {"name": "r²SCAN+U (U = 3 eV on Cu), with Löwdin's projections of the states", "program": "our DFT code", "known_error": "In our tests on eleven compounds of Cr to Ni, VASP's U, which acts on other orbitals than our DFT code's, gave the d states 1 to 9 points more of the valence edge, in one made the lowest empty state another band's, and moved the d states' centre up by up to 0.4 eV and the anion's p down by up to 0.6 in the five where those were compared, while another choice of orbitals often changes a share by 10 to 60% of itself."}, "notes": ["Our DFT code projects the states on free atoms' orbitals, made orthogonal by Löwdin's method, and our own script averages over energy, so counts and shares are approximate.", "A shell's centre is the mean energy of the middle 80% of its filled states, over all its element's atoms, and its marks are the means around their 10% and 90% points. Its count includes its share of the bonds, so a formally empty shell has one too.", "What a shell has below the lowest energy that is counted, as in the 2s bands of N, O and F, is left out, so its count can be short.", "Energies are from the valence-band top, and states are counted down to −12 eV, or −17 for K 3p. A shell may have gaps between its marks, so its centre is a mean and needn't be a level. Weight in a distant band can pull a mark far out, and the centre too.", "The U lowers the filled states of the shell that it acts on and raises the empty ones, so these figures depend on its size.", "The shares of the highest filled and the lowest empty state are means over any states that are degenerate with them. Those within 0.3 eV can differ, since a flatter band nearby can outweigh that state.", "The rest of the states lies in shells that aren't named, such as most elements' outer s, or in no orbital, as between the atoms. Most metals' empty p shells aren't projected on, so their neighbours' counts and shares take in part of that weight.", "The remaining notes are on the crystal's structure and ground state.", "In our tests on five chlorides and bromides, the gap in r²SCAN with a U was up to 1.5 eV too narrow. We have tested no fluoride, whose gap may be several eV too narrow.", "r²SCAN+U can choose the wrong magnetic order, or give one to a crystal that really has none."], "caution": "The crystal's structure or ground state is in some doubt; see the notes after the results.", "structure": {"cell": {"a": 6.657, "b": 7.033, "c": 9.728}, "sites": [["K", "4c", 0.0141, 0.25, 0.3812], ["Cu", "4c", 0.1849, 0.25, 0.7378], ["Al", "4a", 0, 0, 0], ["F", "4c", 0.068, 0.25, 0.0135], ["F", "4c", 0.4258, 0.25, 0.8381], ["F", "8d", 0.1139, 0.5091, 0.8323], ["F", "8d", 0.2377, 0.5577, 0.0756]], "relaxed_in": "r²SCAN+U (U = 3 eV on Cu)", "starting_structure": "a calculated one from the Materials Project"}, "values": {"filled_shells": {"K 3p": {"electrons_per_atom": 6.0, "centre_eV": -10.35, "lower_mark_eV": -10.4, "upper_mark_eV": -10.3}, "Cu 3d": {"electrons_per_atom": 9.1, "centre_eV": -2.65, "lower_mark_eV": -5.0, "upper_mark_eV": -0.6}, "Al 3p": {"electrons_per_atom": 0.5, "centre_eV": -4.31, "lower_mark_eV": -5.9, "upper_mark_eV": -2.3}, "F 2p": {"electrons_per_atom": 5.7, "centre_eV": -2.82, "lower_mark_eV": -5.0, "upper_mark_eV": -1.2}}, "shares_within_0.3_eV_of_the_valence_band_top_percent": {"Cu 3d": 55, "F 2p": 43, "the rest": 2}, "shares_within_0.3_eV_of_the_conduction_band_bottom_percent": {"Cu 3d": 80, "F 2p": 16, "the rest": 4}, "shares_of_the_highest_filled_state_percent": {"Cu 3d": 53, "F 2p": 45, "the rest": 1}, "shares_of_the_lowest_empty_state_percent": {"Cu 3d": 81, "F 2p": 15, "the rest": 5}}, "ground_state": {"method": "r²SCAN+U", "program": "our DFT code", "energy_above_hull_meV_per_atom": 0, "magnetic_order": "antiferromagnetic"}, "notes_on_the_results": {"notes": ["The highest energy at which K 3p holds most of the states is −10.27 eV, and the next band begins 3.65 eV above that.", "The remaining notes are on the crystal's structure and ground state.", "The electrons with a U may settle in several states, and this is the lowest that a search found in this cell."]}, "run_times": {"this_property": ["Our DFT code, r²SCAN+U single point with density of states (36 atoms, 48 k-points, 432-point k-mesh for the density of states, spin-polarised): 5.0 min on 16 vCPUs (AMD EPYC)."]}}